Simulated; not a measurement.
{"formula": "Li4RuIrO6", "space_group": "C2", "property": "relaxed structure and formation energy", "method": {"name": "r²SCAN", "program": "The DFT code, and the DFT code for spin–orbit coupling, in r²SCAN's locally collinear form", "known_error": "On oxides and halides in our tests, it missed measured formation enthalpies by 0.07 eV per atom and volumes by 1% on average. Its competing phases and elements may have used any of our builds. Put on one zero, their energies agreed within 0.13 meV per atom in nine of ten, but about one magnetic run in fifty ended in another state."}, "notes": ["A learned potential took the relaxation's first steps, and DFT finished it. No distortion of lower symmetry was looked for, except any that an order of spins or orbitals brings, so the crystal may be unstable against one.", "The values with spin–orbit coupling rest on a further run, with no atom moved and the spins started along c. All the others leave it out.", "The hull is built from a list of measured and predicted phases of these elements, in the same method. Most of those were relaxed by a learned potential and then loosely by DFT, which in a few left the potential's cell as it was.", "In our tests the cohesive energies of 22 transition metals missed by 0.4 eV per atom on average, and a compound carries its elements' errors in proportion.", "A label such as Li1 counts that element's sites, in the structure's order.", "The formation energy is relative to bcc Li, hcp Ru, fcc Ir and O₂ molecules.", "Our list of phases has no other structure of this formula, so none was compared.", "Its gap is called direct or indirect in the zone of the magnetic cell, which is twice as large as the crystal's primitive cell and folds its bands.", "Its two gaps alone don't show whether spin–orbit coupling has inverted the bands.", "With spin–orbit coupling a gap in r²SCAN is usually too narrow, unless the bands are inverted, so it needn't be nearer the real one than the gap without.", "The magnetic orders were compared without spin–orbit coupling, which is strong on Ru and Ir, and can change which is lowest.", "r²SCAN can choose the wrong magnetic order, or give one to a crystal that really has none."], "caution": "Some of these results are doubtful; see the notes after them.", "values": {"formation_energy_eV_per_atom": -1.637, "energy_above_hull_meV_per_atom": 17, "cohesive_energy_eV_per_atom": 4.7, "band_gap_eV": 0.33, "gap_is_direct": false, "least_direct_gap_eV": 0.5, "density_g_per_cm3": 6.47, "volume_Å3_per_atom": 8.91, "magnetic_order": "antiferromagnetic", "kind_of_order_is_decided_in_this_method": true, "net_moment_μB_per_formula_unit": 0.0, "formation_energy_with_spin_orbit_eV_per_atom": -1.643, "band_gap_with_spin_orbit_eV": 0.17, "dimensions_of_bonding": 3, "is_polar": true, "nearest_neighbours_Å": {"Ru–O": 1.99, "Ir–O": 2.04, "Li–O": 2.06}, "neighbours": {"Li1, Li2 and Li3": "6 O at 2.06 to 2.16 Å [LiO₆ octahedron, angles 84 to 97°]", "Li4": "6 O at 2.07 Å [LiO₆ octahedron, angles 86 to 92°]", "Ru": "6 O (4 at 1.99 and 2 at 2.00 Å) [RuO₆ octahedron]", "Ir": "6 O (2 at 2.04 and 4 at 2.05 Å) [IrO₆ octahedron]", "O1, O2 and O3": "1 Ru at 1.99 to 2.00 Å, 1 Ir at 2.04 to 2.05 Å and 4 Li at 2.06 to 2.16 Å"}, "shortest_distances_of_other_pairs_Å": {"Li–Li": 2.79, "Li–Ru": 2.91, "Li–Ir": 2.92, "Ru–Ir": 2.92}, "lowest_mixture_of_other_formulas": [{"formula": "Li3RuO4", "space_group": "P2/c", "share_of_atoms": 0.667, "formation_energy_eV_per_atom": -1.808, "structure_is_from": "the Materials Project"}, {"formula": "Li2IrO3", "space_group": "C2/m", "share_of_atoms": 0.25, "formation_energy_eV_per_atom": -1.557, "structure_is_by_analogy": true}, {"formula": "IrO2", "space_group": "P4_2/mnm", "share_of_atoms": 0.062, "formation_energy_eV_per_atom": -0.949, "structure_is_from": "the Materials Project"}, {"formula": "Ir", "share_of_atoms": 0.021}], "energy_above_that_mixture_meV_per_atom": 17}, "structure": {"cell": {"a": 5.054, "b": 8.748, "c": 5.123, "beta": 109.17}, "sites": [["Li", "2a", 0, 0, 0], ["Li", "2a", 0, 0.3185, 0], ["Li", "2a", 0, 0.6582, 0], ["Li", "2b", 0, 0.1585, 0.5], ["Ru", "2b", 0, 0.8254, 0.5], ["Ir", "2b", 0, 0.4918, 0.5], ["O", "4c", 0.2381, 0.6626, 0.7381], ["O", "4c", 0.2435, 0.9854, 0.7373], ["O", "4c", 0.2444, 0.8271, 0.2644]], "relaxed_in": "r²SCAN", "before_relaxation": {"source": "a calculated one from the Open Quantum Materials Database", "space_group": "C2", "cell": {"a": 5.034, "b": 8.71, "c": 5.126, "beta": 109.12}, "sites": [["Li", "2a", 0, 0, 0], ["Li", "2a", 0, 0.3192, 0], ["Li", "2a", 0, 0.6589, 0], ["Li", "2b", 0, 0.1591, 0.5], ["Ru", "2b", 0, 0.8263, 0.5], ["Ir", "2b", 0, 0.4925, 0.5], ["O", "4c", 0.2439, 0.6609, 0.7418], ["O", "4c", 0.247, 0.9895, 0.7417], ["O", "4c", 0.2481, 0.8271, 0.259]]}}, "notes_on_the_results": {"notes": ["Through their 6 O, Li1 to Li3 each share edges with 8 Li, 2 Ru and 2 Ir, and corners with 2 Li (Li–O–Li 175 to 176°), 2 Ru and 2 Ir. Through its 6 O, Li4 shares edges with 6 Li, 3 Ru and 3 Ir, and corners with 6 Li (Li–O–Li 175 to 176°). Through its 6 O, Ru shares edges with 9 Li and 3 Ir, and corners with 6 Li. Through its 6 O, Ir shares edges with 9 Li and 3 Ru, and corners with 6 Li.", "Without a U, the gap in r²SCAN of a compound with moments on an open d shell can be several times too narrow.", "The two runs' gaps are 0.17 eV with the coupling and 0.34 eV without it. The spins' common axis was held where it started, and another may be lower in energy.", "With spin–orbit coupling, Ir's spin density can point many ways within each atom, and r²SCAN has no unique form for that. The run with it takes the locally collinear form, which follows the spin's direction at each point. The gap and Ir's spin can depend strongly on that choice, and on the code. The projected form, which is the DFT code's default and takes only the spin along one axis, tends to give narrower gaps, and the multicollinear form wider ones. None is known to be the most accurate. We haven't tested this form's energies or densities of states against another code."]}, "run_times": {"relaxation_and_ground_state": ["The learned potential PET-MAD, first guess at the structure, which DFT may not use (12 atoms): 11 s on 4 vCPUs (AMD EPYC).", "r²SCAN single point, 5 runs (12 atoms): from 14 s (192 k-points, light settings) to 26 s (192 k-points, spin-polarised, light settings) on 4 vCPUs (Intel Xeon), summing to 1.7 min.", "r²SCAN single point, 10 runs (spin-polarised): from 5 s (24 atoms, 96 k-points, light settings) to 53 s (48 atoms, 48 k-points, light settings) on 16 vCPUs, summing to 2.9 min.", "r²SCAN relaxation (12 atoms, 192 k-points, spin-polarised, 9 steps): 10 s on 16 vCPUs (AMD EPYC).", "r²SCAN single point (12 atoms, 192 k-points, spin-polarised, light settings): 40 s on 4 vCPUs (Intel Xeon).", "r²SCAN single point with band energies, 3 runs (24 atoms, 225 k-points, spin-polarised): from 13 s (bands at 26 k-points) to 32 s (bands at 182 k-points) on 16 vCPUs (AMD EPYC), summing to 62 s.", "r²SCAN single point with band energies (24 atoms, 60 k-points, bands at 14 k-points, spin-polarised): 50 s on 4 vCPUs (Intel Xeon).", "r²SCAN+SOC single point with band energies (24 atoms, 60 k-points, bands at 14 k-points, with a search for the band edges over many further k-points): 5.8 min on 4 vCPUs (Intel Xeon).", "Together these used 1.7 vCPU-hours."]}}